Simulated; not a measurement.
{"formula": "CrRhTaO6", "space_group": "P4_2nm", "property": "magnetocrystalline anisotropy and orbital moments", "method": {"name": "r²SCAN with spin–orbit coupling, by second variation with a local stand-in for r²SCAN's exchange–correlation kernel in the spins' response", "program": "dft", "known_error": "On 20 ferromagnetic metals in our tests, given their measured structures and orders, it had the measured easy direction for 15 and the anisotropy constant within a factor of two for 10, but another order can reverse its sign."}, "notes": ["The finest k-mesh has 1,728 points, with 112 empty bands and a smearing of 0.1 eV.", "An element's sites are numbered as they come in the structure.", "The remaining notes are on the crystal's structure and ground state.", "The magnetic orders were compared without spin–orbit coupling, which is strong on Rh, and can change which is lowest.", "r²SCAN+U can choose the wrong magnetic order, or give one to a crystal that really has none."], "caution": "The crystal's structure or ground state is in some doubt; see the notes after the results.", "structure": {"cell": {"a": 4.608, "c": 9.058}, "sites": [["Cr", "2a", 0, 0, 0], ["Rh", "2a", 0, 0, 0.3349], ["Ta", "2a", 0, 0, 0.6646], ["O", "4c", 0.194, 0.194, 0.1652], ["O", "4c", 0.1962, 0.1962, 0.8338], ["O", "4c", 0.2021, 0.2021, 0.5051]], "relaxed_in": "r²SCAN+U (U = 1 eV on Cr)", "starting_structure": "a calculated one from the Alexandria database"}, "values": {"anisotropy_constant_MJ_per_m3": null}, "ground_state": {"method": "r²SCAN+U", "program": "dft", "energy_above_hull_meV_per_atom": 38, "magnetic_order": "ferrimagnetic"}, "notes_on_the_results": {"notes": ["None of the figures below is given as a value, since it is an oxide or a halide that comes out as a metal, which is often false and then spoils the anisotropy.", "Spin–orbit coupling is added to the collinear state by second variation. In r²SCAN the spin moments within atomic spheres are Cr 2.15, Rh −0.29, O1 −0.05, O2 −0.06, O3 −0.04 μB. This calculation leaves out the U, so its moments and gap differ from the ground state's. The net spin moment gives μ₀M = 0.24 T.", "The easy axis comes out as c. Spins at right angles to it, along a, cost 0.082 meV per magnetic atom more, so K = 0.137 MJ/m³, to within about 0.040 from the k-points and their smearing.", "Orbital moments within atomic spheres, in second variation, with the spins along c and then along a, and positive where parallel to the atom's spin: Cr −0.040 and −0.032; Rh 0.035 and 0.021; Ta −0.005 and −0.002; O1 0.004 and 0.001; O2 0.004 and 0.002; O3 0.002 and 0.001 μB.", "The remaining notes are on the crystal's structure and ground state.", "The crystal comes out as a metal with its U, which suits insulators: a U favours moments, and an order of charges or orbitals that would open a gap can be missed."]}, "run_times": {"this_property": ["r²SCAN single point with force-theorem magnetic anisotropy, 2 runs (18 atoms, 216 k-points, spin-polarised): 77 s and 2.7 min (1,728-point k-mesh for the non-self-consistent bands) on 16 vCPUs.", "pymatgen, Ewald sums of magnetic dipoles: 1 s on 4 vCPUs (AMD EPYC).", "Together these used 64 vCPU-minutes."]}}